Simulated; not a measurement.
{"formula": "C17H18Br2N2O", "space_group": "C2/c", "property": "band gap", "method": {"name": "HSE06, without phonons or spin–orbit coupling, but for the values that name the coupling", "program": "dft", "known_error": ""}, "notes": ["HSE06's band edges were sought on its k-mesh, at points where the ground state's bands lie at or near their edges, and where its own levels pointed to a narrower gap. So a place that symmetry doesn't fix is usually taken from those bands, and is only rough.", "Coordinates of k are in the reciprocal axes of the conventional cell."], "values": {"band_gap_eV": 2.9, "gap_type": "indirect", "valence_top_at": "near k = (0.33, 0, −0.56)", "conduction_bottom_at": "Γ", "least_direct_gap_eV": 2.94, "least_direct_gap_at": "Γ", "band_gap_with_spin_orbit_eV": 2.9}, "structure": {"cell": {"a": 18.225, "b": 8.044, "c": 13.8, "beta": 129.15}, "sites": [["C", "4e", 0, 0.2302, 0.25], ["C", "8f", 0.0472, 0.3195, 0.2092], ["C", "8f", 0.0584, 0.231, 0.1318], ["C", "8f", 0.0813, 0.4825, 0.241], ["C", "8f", 0.0978, 0.3032, 0.0839], ["C", "8f", 0.1249, 0.4478, 0.6973], ["C", "8f", 0.1345, 0.467, 0.1165], ["C", "8f", 0.1828, 0.2777, 0.5758], ["C", "8f", 0.2507, 0.0381, 0.9219], ["H", "8f", 0.0309, 0.1054, 0.1053], ["H", "8f", 0.0771, 0.4459, 0.8038], ["H", "8f", 0.121, 0.2194, 0.5566], ["H", "8f", 0.1528, 0.3229, 0.7262], ["H", "8f", 0.1816, -0.01, 0.8408], ["H", "8f", 0.1871, 0.2372, 0.504], ["H", "8f", 0.2467, 0.2348, 0.6667], ["H", "8f", 0.2584, -0.0136, 0.5057], ["H", "8f", 0.2483, 0.3283, 0.088], ["O", "4e", 0, 0.0764, 0.25], ["N", "8f", 0.1732, 0.4572, 0.5684], ["Br", "8f", 0.0856, 0.1779, 0.9571]], "relaxed_in": "r²SCAN+rVV10", "starting_structure": "a measured one from the Crystallography Open Database"}, "ground_state": {"method": "r²SCAN+rVV10", "program": "dft", "energy_above_hull_meV_per_atom": 261, "band_gap_eV": 2.17, "magnetic_order": "none"}, "notes_on_the_results": {"notes": ["At their nearest, the two edges' k-points lie 0.26 Å⁻¹ apart.", "Spin–orbit coupling doesn't change the gap in r²SCAN on this structure, and so is taken not to change HSE06's.", "The remaining notes are on the crystal's structure and ground state.", "Its volume ends 8% smaller than in the measured structure from which it began. The calculation leaves out thermal and zero-point expansion."]}, "run_times": {"this_property": ["HSE06 single point with band energies (80 atoms, 18 k-points, bands at 6 k-points): 76 s on 32 vCPUs (Intel Xeon).", "r²SCAN single point, 2 runs (80 atoms): 30 s (18 k-points) and 32 s (48 k-points) on 16 vCPUs (Intel Xeon).", "r²SCAN single point with band energies, 2 runs (80 atoms, 18 k-points): 37 s (bands at 40 k-points) and 39 s (bands at 51 k-points) on 16 vCPUs (Intel Xeon).", "r²SCAN+SOC single point with band energies (80 atoms, 18 k-points, with a search for the band edges over many further k-points): 40 s on 16 vCPUs (Intel Xeon).", "Together these used 88 vCPU-minutes.", "Of these, the runs added for a study of the band edges with spin–orbit coupling (methods run: r²SCAN, r²SCAN+SOC) used 47 vCPU-minutes.", "A calculation may also rest on runs that weren't added for it."]}}